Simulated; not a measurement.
{"formula": "AgSbSeS", "space_group": "R3m", "property": "infrared spectrum", "method": {"name": "r²SCAN+rVV10, from the harmonic vibrations at Γ and the Born charges, with the response to a field in r²SCAN", "program": "dft", "known_error": "In our tests of r²SCAN on 200 measured infrared and Raman lines of 41 crystals, half of the frequencies were within 1.6% and nine in ten within 7%, soft ones worst, but no intensity was compared with a measurement."}, "notes": ["By symmetry, the optical modes are 3A1 + 3E, seen in both Raman and infrared spectra.", "Only a few kinds of bond are examined in naming a mode's motion, so it may also stretch others.", "The lines are at their harmonic, transverse frequencies. Stability away from Γ wasn't calculated. Intensities are areas, averaged over directions and for a mole of the formula as it's written. A relative one has the largest as 100. Brackets give the direction of the field that is absorbed. Only the main shares of the kinetic energy are given.", "The values leave out spin–orbit coupling.", "The remaining notes are on the crystal's structure and ground state.", "r²SCAN+rVV10 puts Cu's and Ag's filled d levels too high, so such a compound's gap is typically 0.6 to 1.1 eV too narrow, and can close.", "With spin–orbit coupling a gap in r²SCAN+rVV10 is usually too narrow, so it needn't be nearer the real one than the gap without."], "caution": "Some of these results are doubtful; see the notes after them.", "structure": {"cell": {"a": 4.585, "c": 17.434}, "sites": [["Ag", "3a", 0, 0, 0], ["Sb", "3a", 0, 0, 0.4993], ["Se", "3a", 0, 0, 0.3542], ["S", "3a", 0, 0, 0.8477]], "relaxed_in": "r²SCAN+rVV10", "starting_structure": "a calculated one from the Alexandria database"}, "values": {"infrared_active_lines": 6, "strongest_line_cm-1": 183, "its_intensity_km_per_mol": 1071, "total_intensity_km_per_mol": 1405, "highest_polar_longitudinal_frequency_cm-1": 249, "lines": [{"frequency_cm-1": 46, "symmetry": "E (⊥ c)", "relative_intensity": 0, "raman_active": true, "kinetic_energy": "Sb 42%, Ag 36%"}, {"frequency_cm-1": 75, "symmetry": "A1 (∥ c)", "relative_intensity": 0, "raman_active": true, "kinetic_energy": "Ag 65%, Sb 20%"}, {"frequency_cm-1": 137, "symmetry": "E (⊥ c)", "relative_intensity": 13, "raman_active": true, "kinetic_energy": "Se 65%, Ag 32%"}, {"frequency_cm-1": 183, "symmetry": "E (⊥ c)", "relative_intensity": 100, "raman_active": true, "kinetic_energy": "S 78%, Sb 20%"}, {"frequency_cm-1": 187, "symmetry": "A1 (∥ c)", "relative_intensity": 11, "raman_active": true, "kinetic_energy": "S 85%", "motion": "stretches Ag–S"}, {"frequency_cm-1": 237, "symmetry": "A1 (∥ c)", "relative_intensity": 6, "raman_active": true, "kinetic_energy": "Se 62%, Sb 32%", "motion": "stretches Sb–Se"}]}, "ground_state": {"method": "r²SCAN+rVV10", "program": "dft", "energy_above_hull_meV_per_atom": 124, "magnetic_order": "none"}, "notes_on_the_results": {"notes": ["The Born charges, as means over directions and each element's atoms, are 1.11 for Ag, 3.47 for Sb, −1.50 for Se and −3.08 for S. A line's dipole needn't follow from the mean Born charges, since their principal values run from 2.67 to 3.87 for Sb, from −2.17 to −1.17 for Se and from −3.89 to −1.46 for S.", "In this method a strain lowers the structure's energy, so it is mechanically unstable, and these values are for it undistorted.", "The remaining notes are on the crystal's structure and ground state.", "Another structure of this formula, one from the Materials Project in space group P4/mmm, lies 33 meV per atom below the crystal."]}, "run_times": {"this_property": ["r²SCAN+rVV10 finite-difference Γ-point phonons with their ground state (4 atoms, 245 k-points): 44 s on 16 vCPUs (Intel Xeon).", "r²SCAN DFPT permittivity and Born charges with their ground state (4 atoms, 245 k-points, further k-points of its own for the field's response): 44 s on 4 vCPUs (AMD EPYC).", "Together these used 15 vCPU-minutes."]}}